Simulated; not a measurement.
{"series": "Ti adatoms on Au(111), under strain", "what_changes": "the biaxial strain", "about": "These values are gathered from the members' own records, and the series may have further members that aren't given here. A pair of members is compared in the methods that have both. The methods disagree on it if two put it in opposite orders, each by more than any stated margin, and it's otherwise too close to tell if one is within that margin. Signs are counted likewise. A percentage is null where the mean size is within the margin. Agreement between methods doesn't show that they're right.", "quantities": [{"quantity": "barrier for hopping, in the easiest direction, in eV", "methods_and_checks": [{"for": ["3% of biaxial compression", "1.5% of biaxial compression", "1.5% of biaxial tension", "3% of biaxial tension"], "about": "Plane-wave PAW in the DFT code. Sites and paths were searched on a learned potential that was corrected to each member's first method, and were converged in every semilocal one, while any hybrid's values are single points. A barrier for hopping is the highest saddle on the lowest route that was found from the adatom's lowest site to a copy of it, less that site's energy. On flat faces, mostly of metals, r²SCAN+rVV10's barriers have a median error of 26% against 87 measurements, which misses our mark of 20%. No strained, capped, alloyed or partly covered metal was among them."}, {"for": ["no strain"], "about": "Plane-wave PAW in the DFT code. Sites and paths were searched on a learned potential that was corrected to each member's first method, and were converged in every semilocal one, while any hybrid's values are single points. A barrier for hopping is the highest saddle on the lowest route that was found from the adatom's lowest site to a copy of it, less that site's energy. On flat faces, mostly of metals, r²SCAN+rVV10's barriers have a median error of 26% against 87 measurements, which misses our mark of 20%."}], "members": [{"member": "3% of biaxial compression", "note": "Its own record lists a doubt, and the adatom is only metastable on the surface.", "r²SCAN+rVV10": 0.064, "PBEsol": 0.023, "RPBE": 0.077}, {"member": "1.5% of biaxial compression", "note": "Its own record lists a doubt, and the adatom is only metastable on the surface.", "r²SCAN+rVV10": 0.025, "PBEsol": 0.005, "RPBE": 0.03}, {"member": "no strain", "note": "Its own record lists a doubt, and the adatom is only metastable on the surface.", "r²SCAN+rVV10": 0.028, "PBEsol": 0.064, "RPBE": 0.029}, {"member": "1.5% of biaxial tension", "r²SCAN+rVV10": 0.05, "PBEsol": 0.108, "RPBE": 0.071}, {"member": "3% of biaxial tension", "note": "Its own record lists a doubt, and the adatom is only metastable on the surface. A rearranged structure has an adsorption energy of -5.07 eV in r²SCAN+rVV10.", "r²SCAN+rVV10": 0.124, "PBEsol": 0.256}], "agreement": {"margin": 0.02, "all methods": {"on_each_member's_sign": {"agree": 4, "disagree": 0, "too_close_to_tell": 1}, "on_each_pair's_order": {"agree": 6, "disagree": 1, "too_close_to_tell": 3}}, "PBEsol against r²SCAN+rVV10": {"on_each_member's_sign": {"agree": 4, "disagree": 0, "too_close_to_tell": 1}, "on_each_pair's_order": {"agree": 6, "disagree": 1, "too_close_to_tell": 3}, "mean_difference": 0.033, "mean_absolute_difference_as_percent_of_the_mean_size": 98.6, "mean_absolute_difference_in_changes_between_members_as_percent_of_their_mean_size": 181.2}, "RPBE against r²SCAN+rVV10": {"on_each_member's_sign": {"agree": 4, "disagree": 0}, "on_each_pair's_order": {"agree": 4, "disagree": 0, "too_close_to_tell": 2}, "mean_difference": 0.01, "mean_absolute_difference_as_percent_of_the_mean_size": 24.0, "mean_absolute_difference_in_changes_between_members_as_percent_of_their_mean_size": 48.9}}}, {"quantity": "barrier for exchange with a surface atom, in eV", "methods_and_checks": [{"for": ["3% of biaxial compression", "1.5% of biaxial compression", "1.5% of biaxial tension", "3% of biaxial tension"], "about": "Plane-wave PAW in the DFT code. Sites and paths were searched on a learned potential that was corrected to each member's first method, and were converged in every semilocal one, while any hybrid's values are single points. In an exchange the adatom takes a surface atom's place, and that atom becomes the adatom. On flat faces, mostly of metals, r²SCAN+rVV10's barriers have a median error of 26% against 87 measurements, which misses our mark of 20%. No strained, capped, alloyed or partly covered metal was among them."}, {"for": ["no strain"], "about": "Plane-wave PAW in the DFT code. Sites and paths were searched on a learned potential that was corrected to each member's first method, and were converged in every semilocal one, while any hybrid's values are single points. In an exchange the adatom takes a surface atom's place, and that atom becomes the adatom. On flat faces, mostly of metals, r²SCAN+rVV10's barriers have a median error of 26% against 87 measurements, which misses our mark of 20%."}], "members": [{"member": "3% of biaxial compression", "note": "Its own record lists a doubt, and the adatom is only metastable on the surface.", "r²SCAN+rVV10": 0.471, "PBEsol": 0.489, "RPBE": 0.18}, {"member": "1.5% of biaxial compression", "note": "Its own record lists a doubt, and the adatom is only metastable on the surface.", "r²SCAN+rVV10": 0.364, "PBEsol": 0.437, "RPBE": 0.119}, {"member": "no strain", "note": "Its own record lists a doubt, and the adatom is only metastable on the surface.", "r²SCAN+rVV10": 0.339, "PBEsol": 0.451, "RPBE": 0.118}, {"member": "1.5% of biaxial tension", "r²SCAN+rVV10": 0.257, "PBEsol": 0.295, "RPBE": 0.075}, {"member": "3% of biaxial tension", "note": "Its own record lists a doubt, and the adatom is only metastable on the surface. A rearranged structure has an adsorption energy of -5.07 eV in r²SCAN+rVV10.", "r²SCAN+rVV10": 0.085, "PBEsol": 0.077}], "agreement": {"margin": 0.02, "all methods": {"on_each_member's_sign": {"agree": 5, "disagree": 0}, "on_each_pair's_order": {"agree": 9, "disagree": 0, "too_close_to_tell": 1}}, "PBEsol against r²SCAN+rVV10": {"on_each_member's_sign": {"agree": 5, "disagree": 0}, "on_each_pair's_order": {"agree": 9, "disagree": 0, "too_close_to_tell": 1}, "mean_difference": 0.0466, "mean_absolute_difference_as_percent_of_the_mean_size": 16.4, "mean_absolute_difference_in_changes_between_members_as_percent_of_their_mean_size": 33.6}, "RPBE against r²SCAN+rVV10": {"on_each_member's_sign": {"agree": 4, "disagree": 0}, "on_each_pair's_order": {"agree": 5, "disagree": 0, "too_close_to_tell": 1}, "mean_difference": -0.235, "mean_absolute_difference_as_percent_of_the_mean_size": 65.6, "mean_absolute_difference_in_changes_between_members_as_percent_of_their_mean_size": 52.6}}}, {"quantity": "adsorption energy, in eV", "methods_and_checks": ["Plane-wave PAW in the DFT code. Sites and paths were searched on a learned potential that was corrected to each member's first method, and were converged in every semilocal one, while any hybrid's values are single points. An adsorption energy is from the clean slab and the free atom, and is negative where the atom binds. Against 26 measured adsorption energies of metal atoms, nearly all on metals, r²SCAN+rVV10's median error is 26% (0.53 eV; always guessing the measured median gives 15%), and it binds too strongly in 21. That misses our mark of 10%."], "members": [{"member": "3% of biaxial compression", "note": "Its own record lists a doubt, and the adatom is only metastable on the surface.", "r²SCAN+rVV10": -3.781, "PBEsol": -4.249, "RPBE": -3.459}, {"member": "1.5% of biaxial compression", "note": "Its own record lists a doubt, and the adatom is only metastable on the surface.", "r²SCAN+rVV10": -3.562, "PBEsol": -4.16, "RPBE": -3.245}, {"member": "no strain", "note": "Its own record lists a doubt, and the adatom is only metastable on the surface.", "r²SCAN+rVV10": -3.605, "PBEsol": -4.306, "RPBE": -3.299}, {"member": "1.5% of biaxial tension", "r²SCAN+rVV10": -3.751, "PBEsol": -4.425, "RPBE": -3.448}, {"member": "3% of biaxial tension", "note": "Its own record lists a doubt, and the adatom is only metastable on the surface. A rearranged structure has an adsorption energy of -5.07 eV in r²SCAN+rVV10.", "r²SCAN+rVV10": -3.925, "PBEsol": -4.615}], "agreement": {"margin": 0.02, "all methods": {"on_each_member's_sign": {"agree": 5, "disagree": 0}, "on_each_pair's_order": {"agree": 8, "disagree": 2}}, "PBEsol against r²SCAN+rVV10": {"on_each_member's_sign": {"agree": 5, "disagree": 0}, "on_each_pair's_order": {"agree": 8, "disagree": 2}, "mean_difference": -0.626, "mean_absolute_difference_as_percent_of_the_mean_size": 16.8, "mean_absolute_difference_in_changes_between_members_as_percent_of_their_mean_size": 61.9}, "RPBE against r²SCAN+rVV10": {"on_each_member's_sign": {"agree": 4, "disagree": 0}, "on_each_pair's_order": {"agree": 5, "disagree": 0, "too_close_to_tell": 1}, "mean_difference": 0.312, "mean_absolute_difference_as_percent_of_the_mean_size": 8.5, "mean_absolute_difference_in_changes_between_members_as_percent_of_their_mean_size": 8.5}}}]}